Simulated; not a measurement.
{"formula": "Ba3Al2ThO8", "space_group": "P-3m1", "property": "refractive index and optical absorption", "method": {"name": "r²SCAN by independent particles, moved to HSE06's gap, without excitons, local fields, phonons or spin–orbit coupling", "program": "dft", "known_error": "In our tests on 54 crystals with direct gaps over 1.2 eV, it missed the refractive index measured below the gap by 3% on average, while Abbe numbers were about a quarter too high, and absorption near the edge was often only half the measured."}, "notes": ["The remaining notes are on the crystal's structure and ground state.", "The gap in r²SCAN is typically 20 to 30% too narrow, by our tests."], "structure": {"cell": {"a": 5.955, "c": 7.601}, "sites": [["Ba", "1a", 0, 0, 0], ["Ba", "2d", "1/3", "2/3", 0.3149], ["Al", "2d", "1/3", "2/3", 0.7818], ["Th", "1b", 0, 0, 0.5], ["O", "2d", "1/3", "2/3", 0.007], ["O", "6i", 0.1749, 0.8251, 0.687]], "relaxed_in": "r²SCAN", "starting_structure": "a calculated one from the Alexandria database"}, "values": {"refractive_index_at_long_wavelengths": 1.85, "electronic_permittivity": 3.43, "refractive_index_at_589_nm": 1.88, "refractive_index_at_589_nm_by_polarisation": {"across c": 1.86, "along c": 1.92}, "birefringence_at_long_wavelengths": 0.059, "birefringence_at_589_nm": 0.062, "abbe_number": 41, "onset_of_direct_absorption_at_1_per_μm_eV": 5.39, "onset_above_band_gap_eV": 0.06, "onset_of_direct_absorption_at_10_per_μm_eV": 6.3, "direct_absorption_at_589_nm_per_μm": 0, "efficiency_of_an_ideal_solar_cell_0.5_μm_thick_by_direct_absorption_percent": 0.0}, "ground_state": {"method": "r²SCAN", "program": "dft", "energy_above_hull_meV_per_atom": 66, "magnetic_order": "none"}, "notes_on_the_results": {"notes": ["Every transition is moved up by 0.78 eV, which makes the least direct gap 5.33 eV, as in HSE06. That is also its band gap.", "The transition across r²SCAN's least direct gap, at Γ, is allowed: its Kane energy 2|p|²/m is 1.94 eV, as a mean over polarisations (2.9 across c and 0.00 along c). That is summed over the 2 transitions within about 0.03 eV of the lowest.", "Some polarisation reaches 1 per μm at 5.36 eV, and at 5.58 eV all of them do, a spread of 0.22 eV. By axis, it is first reached at 5.36 eV across c and 5.58 eV along c.", "Up to 12 eV, the mean ε₂, smoothed by 0.1 eV, has peaks of 5.4 at 8.0 eV and 3.6 at 10.8 eV.", "The onsets share the error of HSE06's gap. In our tests on crystals other than halides to which it gave 4 to 6 eV, HSE06 missed 14 measured band gaps by 0.4 eV on average, nearly always too narrow, and 28 edges of absorption by as much, either way."]}, "run_times": {"this_property": ["HSE06 single point with band energies (14 atoms, 36 k-points, bands at 3 k-points): 34 s on 16 vCPUs (Intel Xeon).", "r²SCAN single point with independent-particle optics (14 atoms, 100 k-points, 123 bands, k·p interpolation between the k-points): 57 s on 4 vCPUs (Intel Xeon).", "r²SCAN single point with independent-particle optics (14 atoms, 100 k-points, 1 k-point for the optics, 57 empty bands): 21 s on 4 vCPUs (Intel Xeon).", "Together these used 14 vCPU-minutes."]}}